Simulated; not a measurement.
{"formula": "KMg4Sb3", "space_group": "P4/mmm", "property": "band gap", "method": {"name": "HSE06, without phonons or spin–orbit coupling, but for the values that name the coupling", "program": "dft", "known_error": "In our tests on 150 semiconductors to which it gave 1 to 4 eV, HSE06 missed the measured gap by 0.3 eV on average, and was up to about 1 eV too narrow in ionic ones."}, "notes": ["HSE06's band edges were sought on its k-mesh, at points where the ground state's bands lie at or near their edges, and where its own levels pointed to a narrower gap. So a place that symmetry doesn't fix is usually taken from those bands, and is only rough.", "The change that spin–orbit coupling makes to the gap is from HSE06 made self-consistent with it.", "In our tests on 16 gaps under 4 eV, HSE06 with the coupling was 0.2 eV narrower than measured on average, and it can be 1 eV narrower in an ionic crystal.", "Coordinates of k are in the reciprocal axes of the conventional cell."], "values": {"band_gap_eV": 1.16, "gap_type": "indirect", "valence_top_at": "near k = (0.1, 0.1, 0)", "conduction_bottom_at": "M", "least_direct_gap_eV": 1.53, "least_direct_gap_at": "Γ", "band_gap_with_spin_orbit_eV": 1.1, "least_direct_gap_with_spin_orbit_eV": 1.38}, "structure": {"cell": {"a": 4.672, "c": 11.01}, "sites": [["K", "1a", 0, 0, 0], ["Mg", "4i", 0, 0.5, 0.334], ["Sb", "1b", 0, 0, 0.5], ["Sb", "2h", 0.5, 0.5, 0.192]], "relaxed_in": "r²SCAN+rVV10", "starting_structure": "a calculated one from the Alexandria database"}, "ground_state": {"method": "r²SCAN+rVV10", "program": "dft", "energy_above_hull_meV_per_atom": 8, "band_gap_eV": 0.97, "band_gap_with_spin_orbit_eV": 0.91, "magnetic_order": "none"}, "run_times": {"this_property": ["HSE06 single point with band energies, 2 runs (8 atoms): 4 s (16 k-points, bands at 1 k-point) and 11 s (64 k-points, bands at 4 k-points) on 16 vCPUs (AMD EPYC).", "HSE06+SOC single point with band energies (8 atoms, 16 k-points, bands at 1 k-point): 15 s on 16 vCPUs (AMD EPYC).", "Together these used 8.0 vCPU-minutes."]}}